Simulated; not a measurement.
{"material": "amorphous Sc₀.₉Mg₀.₁O₁.₄₅ on monolayer MoTe₂", "family": "amorphous insulators on monolayer channels", "design": {"channel": "MoTe2", "host": "Sc", "guest": "Mg", "share": 0.1, "nitrogen": 0}, "what": "one cell of amorphous Sc₀.₉Mg₀.₁O₁.₄₅", "formula": "Mg4Sc40O64", "method": "Quenched from the melt with the learned potential PET-MAD, which also gave the vibrations, and relaxed with its cell in r²SCAN (our DFT code). The gap with vibrations is from one snapshot, so its difference from the gap at rest is noisy. A gap is at Γ. It passes over one filled level for every 20 anions, and up to as many empty ones that are spread over fewer than ten atoms. Our DFT code is version 0.2.0, and VASP is version 6.6.1, in our patched build r10. PET-MAD gives forces in two ways, as the gradient of its energy and by a quicker direct prediction, which needn't agree with it. This cell was quenched with the gradient, and the glasses in the method's own check against measurements with the direct forces. The optical permittivity is from r²SCAN in VASP.", "check_against_measurements": {"summary": "This method failed its check, against 20 barriers for holes by photoemission on MoS₂ and WS₂ of one or more layers. A change of insulator was 1.31 eV off (root mean square), where 0.5 was allowed and predicting no change gives 1.28. The values were 1.0 eV off, and the worst, one each of TiO₂ and ZnO, 2.5 eV. Three changes of channel on silica were 0.95 eV off, against 0.57. Six conduction edges by internal photoemission were from 0.4 eV too low to 1.4 eV too high. These figures are from before hydrogen was tethered to the anions in the melt. The channel's gap, which the barrier for electrons subtracts, is unchecked, as are the density, the permittivity and the bonds.", "properties": {}}, "caveats": ["By our own rule, a cell is partly crystallised if its cations' strongest Bragg peak is over half a perfect crystal's. Glassy ones have 0.15 to 0.4 of it, and some lie between.", "The hybrid's gaps of these glasses can miss those of real films by about 2 eV either way. Silica's is 9.9 eV against a measured 8.9 (Afanas'ev and Stesmans, 2000)."], "quench_ps": 14.1, "partly_crystallised": false, "density_g_cm3": 3.691, "optical_permittivity_zz": 4.169, "gap_ev": {"r2scan": 4.255, "hse06": 5.426, "dielectric_dependent_pbe0": 6.086, "dielectric_dependent_pbe0_with_vibrations": 5.932}, "cations": {"Mg": {"anions_around": 5.25, "median_bond_angstrom": 2.052}, "Sc": {"anions_around": 5.925, "median_bond_angstrom": 2.12}}, "largest_force_left_ev_angstrom": 0.028, "structure_from_learned_potential": {"lattice_angstrom": [[10.942, 0.0, 0.0], [0.0, 10.942, 0.0], [0.0, 0.0, 10.942]], "sites_fractional": [["O", 0.7117, 0.2662, 0.9264], ["Sc", 0.0635, 0.0901, 0.4168], ["O", 0.2974, 0.8838, 0.2741], ["O", 0.6632, 0.0359, 0.5424], ["Sc", 0.6697, 0.0935, 0.3566], ["Sc", 0.904, 0.0976, 0.1819], ["O", 0.0773, 0.9197, 0.0043], ["O", 0.0398, 0.2339, 0.5195], ["Sc", 0.0288, 0.2947, 0.6971], ["O", 0.9435, 0.9774, 0.5416], ["O", 0.5794, 0.2716, 0.2475], ["Sc", 0.4536, 0.5804, 0.4339], ["Sc", 0.5314, 0.0722, 0.6741], ["O", 0.7017, 0.8081, 0.6557], ["O", 0.9122, 0.1418, 0.9982], ["O", 0.8648, 0.0862, 0.3664], ["Sc", 0.4935, 0.1262, 0.14], ["Sc", 0.6775, 0.8847, 0.1464], ["O", 0.1127, 0.147, 0.7814], ["O", 0.5801, 0.2482, 0.6879], ["O", 0.2485, 0.1822, 0.373], ["O", 0.8484, 0.2898, 0.6651], ["O", 0.1814, 0.9855, 0.5198], ["O", 0.9824, 0.8773, 0.7791], ["O", 0.8274, 0.0593, 0.7753], ["Sc", 0.3964, 0.3386, 0.6494], ["Sc", 0.6965, 0.3831, 0.595], ["O", 0.5989, 0.9794, 0.8378], ["O", 0.4667, 0.7183, 0.8049], ["O", 0.7023, 0.0778, 0.1441], ["O", 0.7488, 0.6757, 0.855], ["O", 0.0055, 0.6847, 0.9302], ["O", 0.2282, 0.8798, 0.7381], ["Sc", 0.5684, 0.3391, 0.8522], ["Sc", 0.6932, 0.6112, 0.0221], ["Sc", 0.6298, 0.6455, 0.6991], ["Sc", 0.0615, 0.8535, 0.6098], ["O", 0.3836, 0.1684, 0.568], ["O", 0.7809, 0.7282, 0.44], ["O", 0.3041, 0.8226, 0.014], ["Sc", 0.7021, 0.6296, 0.3077], ["O", 0.2616, 0.672, 0.5666], ["Sc", 0.4782, 0.8649, 0.9369], ["Sc", 0.5103, 0.4098, 0.1215], ["O", 0.2036, 0.3684, 0.6461], ["O", 0.5304, 0.6978, 0.3026], ["O", 0.8661, 0.2971, 0.199], ["O", 0.0936, 0.5838, 0.1427], ["Sc", 0.9659, 0.4602, 0.2082], ["Mg", 0.1988, 0.2326, 0.1963], ["O", 0.9146, 0.9076, 0.2094], ["Sc", 0.3392, 0.0033, 0.4184], ["Sc", 0.915, 0.6131, 0.4996], ["Sc", 0.3985, 0.736, 0.183], ["O", 0.4806, 0.2608, 0.0082], ["O", 0.7993, 0.9039, 0.9839], ["Sc", 0.8719, 0.8816, 0.3852], ["Sc", 0.2437, 0.4887, 0.188], ["O", 0.9083, 0.4749, 0.0188], ["Sc", 0.8236, 0.1253, 0.5803], ["O", 0.0865, 0.0878, 0.2239], ["O", 0.1159, 0.3756, 0.2778], ["Sc", 0.2544, 0.0637, 0.6839], ["Sc", 0.4236, 0.2627, 0.3742], ["O", 0.0222, 0.7676, 0.437], ["O", 0.6663, 0.4938, 0.1726], ["O", 0.6815, 0.9094, 0.3312], ["Sc", 0.9293, 0.7992, 0.064], ["Sc", 0.7834, 0.8745, 0.7919], ["O", 0.5628, 0.7426, 0.0474], ["O", 0.3608, 0.3454, 0.2219], ["Mg", 0.623, 0.8441, 0.499], ["O", 0.3801, 0.5614, 0.082], ["O", 0.5683, 0.4938, 0.9502], ["O", 0.6187, 0.4861, 0.4224], ["Sc", 0.3983, 0.5657, 0.8967], ["Sc", 0.9012, 0.5955, 0.789], ["Sc", 0.3748, 0.7796, 0.6526], ["Mg", 0.1696, 0.6703, 0.4099], ["Sc", 0.9937, 0.0371, 0.8713], ["Sc", 0.0856, 0.5116, 0.9645], ["O", 0.2233, 0.6114, 0.843], ["O", 0.4791, 0.0847, 0.3294], ["O", 0.026, 0.457, 0.789], ["Sc", 0.2138, 0.9629, 0.1279], ["Sc", 0.1566, 0.5511, 0.6672], ["O", 0.7842, 0.7123, 0.1521], ["O", 0.3742, 0.1164, 0.8066], ["Sc", 0.3069, 0.2399, 0.9351], ["O", 0.0852, 0.5189, 0.4868], ["O", 0.5079, 0.955, 0.0937], ["O", 0.1877, 0.3618, 0.0284], ["O", 0.857, 0.511, 0.3453], ["Mg", 0.8507, 0.311, 0.0183], ["Sc", 0.7294, 0.0887, 0.9397], ["O", 0.4303, 0.9348, 0.573], ["O", 0.2996, 0.1186, 0.087], ["O", 0.7179, 0.2555, 0.4585], ["Sc", 0.1552, 0.7906, 0.887], ["O", 0.0092, 0.671, 0.6616], ["O", 0.305, 0.6166, 0.3094], ["Sc", 0.7266, 0.3656, 0.3092], ["Sc", 0.169, 0.3545, 0.4565], ["O", 0.7923, 0.5456, 0.6384], ["O", 0.5518, 0.4713, 0.6896], ["O", 0.5148, 0.6989, 0.556], ["O", 0.3692, 0.4096, 0.4764], ["O", 0.3746, 0.385, 0.8321]]}, "structure_after_r2scan": {"lattice_angstrom": [[10.978, 0.078, -0.045], [0.078, 10.94, 0.118], [-0.045, 0.118, 10.937]], "sites_fractional": [["O", 0.7003, 0.2577, 0.9353], ["Sc", 0.07, 0.0885, 0.4233], ["O", 0.2993, 0.8865, 0.2812], ["O", 0.6755, 0.0302, 0.5372], ["Sc", 0.6699, 0.0918, 0.3502], ["Sc", 0.9035, 0.1004, 0.1829], ["O", 0.075, 0.9145, 0.0136], ["O", 0.0409, 0.2298, 0.5258], ["Sc", 0.0285, 0.2959, 0.7028], ["O", 0.9523, 0.9704, 0.5363], ["O", 0.5785, 0.2723, 0.2449], ["Sc", 0.4592, 0.5633, 0.432], ["Sc", 0.5379, 0.065, 0.6512], ["O", 0.6865, 0.7915, 0.645], ["O", 0.903, 0.1385, 0.9969], ["O", 0.8673, 0.0853, 0.3668], ["Sc", 0.486, 0.1312, 0.132], ["Sc", 0.6884, 0.8881, 0.1433], ["O", 0.1031, 0.1594, 0.8092], ["O", 0.584, 0.235, 0.6961], ["O", 0.2442, 0.185, 0.3779], ["O", 0.8497, 0.2777, 0.6715], ["O", 0.194, 0.9863, 0.5389], ["O", 0.0907, 0.9144, 0.7656], ["O", 0.8371, 0.0302, 0.7656], ["Sc", 0.3898, 0.3159, 0.6548], ["Sc", 0.6984, 0.3705, 0.599], ["O", 0.5946, 0.9702, 0.8142], ["O", 0.4758, 0.7071, 0.8111], ["O", 0.7129, 0.0803, 0.1539], ["O", 0.7394, 0.6753, 0.855], ["O", 0.0028, 0.7002, 0.9159], ["O", 0.323, 0.8988, 0.7938], ["Sc", 0.5623, 0.3374, 0.852], ["Sc", 0.6775, 0.6205, 0.0231], ["Sc", 0.6238, 0.6292, 0.7016], ["Sc", 0.0695, 0.8409, 0.5942], ["O", 0.4134, 0.1616, 0.5413], ["O", 0.7796, 0.7247, 0.4365], ["O", 0.3093, 0.8294, 0.0344], ["Sc", 0.703, 0.6269, 0.3053], ["O", 0.2276, 0.714, 0.5859], ["Sc", 0.466, 0.8695, 0.9263], ["Sc", 0.5067, 0.4107, 0.122], ["O", 0.1998, 0.3684, 0.6478], ["O", 0.5317, 0.6982, 0.3166], ["O", 0.867, 0.3008, 0.1933], ["O", 0.0849, 0.5937, 0.1372], ["Sc", 0.9613, 0.4628, 0.2023], ["Mg", 0.1981, 0.2354, 0.2017], ["O", 0.9002, 0.9075, 0.2035], ["Sc", 0.347, 0.0056, 0.4247], ["Sc", 0.9103, 0.6099, 0.5002], ["Sc", 0.3978, 0.736, 0.1919], ["O", 0.4659, 0.2698, 0.0068], ["O", 0.8008, 0.8993, 0.9762], ["Sc", 0.8696, 0.8816, 0.3829], ["Sc", 0.2396, 0.494, 0.1882], ["O", 0.9061, 0.4772, 0.0053], ["Sc", 0.8316, 0.118, 0.5754], ["O", 0.087, 0.0859, 0.23], ["O", 0.1126, 0.3828, 0.2785], ["Sc", 0.2277, 0.045, 0.7176], ["Sc", 0.425, 0.2595, 0.3745], ["O", 0.0185, 0.7643, 0.4251], ["O", 0.6618, 0.4966, 0.1727], ["O", 0.6787, 0.9074, 0.3266], ["Sc", 0.933, 0.7903, 0.065], ["Sc", 0.7457, 0.8695, 0.7867], ["O", 0.5565, 0.7582, 0.0631], ["O", 0.3562, 0.3492, 0.2229], ["Mg", 0.6111, 0.8257, 0.4835], ["O", 0.3804, 0.5663, 0.0879], ["O", 0.5654, 0.4936, 0.951], ["O", 0.6235, 0.4792, 0.4217], ["Sc", 0.3938, 0.5649, 0.9004], ["Sc", 0.8928, 0.595, 0.7917], ["Sc", 0.3824, 0.7816, 0.6559], ["Mg", 0.1702, 0.6723, 0.4137], ["Sc", 0.9848, 0.0309, 0.8765], ["Sc", 0.0822, 0.5233, 0.9616], ["O", 0.2211, 0.6212, 0.8459], ["O", 0.4768, 0.0814, 0.315], ["O", 0.0274, 0.4635, 0.7861], ["Sc", 0.2086, 0.9661, 0.1376], ["Sc", 0.15, 0.5558, 0.6723], ["O", 0.7846, 0.7074, 0.1492], ["O", 0.3512, 0.1619, 0.7782], ["Sc", 0.2932, 0.2543, 0.9303], ["O", 0.0888, 0.5246, 0.494], ["O", 0.5464, 0.9934, 0.0382], ["O", 0.1848, 0.3762, 0.0291], ["O", 0.8577, 0.5076, 0.3443], ["Mg", 0.8451, 0.3112, 0.0123], ["Sc", 0.7147, 0.0796, 0.9483], ["O", 0.4526, 0.9153, 0.5497], ["O", 0.2944, 0.1207, 0.0849], ["O", 0.7202, 0.2507, 0.4574], ["Sc", 0.1722, 0.8021, 0.8953], ["O", 0.9915, 0.6802, 0.6622], ["O", 0.3031, 0.6143, 0.3155], ["Sc", 0.7275, 0.3628, 0.308], ["Sc", 0.1682, 0.3546, 0.4604], ["O", 0.7921, 0.5357, 0.641], ["O", 0.558, 0.4559, 0.6915], ["O", 0.4951, 0.6709, 0.5651], ["O", 0.3657, 0.402, 0.4803], ["O", 0.3697, 0.3969, 0.8289]]}, "run_times": ["r²SCAN and HSE06 on the channel in our DFT code, 2 runs (3 to 12 atoms): 17 to 235 s each on 16 vCPUs (AMD EPYC, Intel Xeon).", "melt and quench of the film with PET-MAD, 16 runs (159 atoms): 1,037 to 3,453 s each on 4 vCPUs (AMD EPYC, Intel Xeon).", "relaxation of the sheet on the film with PET-MAD and D3, 16 runs (195 atoms): 449 to 844 s each on 4 vCPUs (AMD EPYC).", "r²SCAN+rVV10 relaxation of the stack in our DFT code, 15 runs (195 atoms): 122 to 194 s each on 16 vCPUs (AMD EPYC).", "melt, quench and vibrations of the glass with PET-MAD, on its energy's gradient, 6 runs (108 atoms): 1,767 to 1,915 s each on 4 vCPUs (Intel Xeon).", "r²SCAN relaxation of the glass in our DFT code, 6 runs (108 atoms): 91 to 303 s each on 16 vCPUs (AMD EPYC, Intel Xeon).", "levels of the glass in our DFT code, once with HSE06 and twice with dielectric-dependent PBE0, 6 runs (108 atoms): 228 to 357 s each on 16 vCPUs (AMD EPYC).", "r²SCAN+rVV10 relaxation of the stack in our DFT code, with no result as it stopped with an error, 2 runs: 103 to 145 s each on 16 vCPUs (AMD EPYC)."]}